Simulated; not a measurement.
{"formula": "Ni(NO3)2·2H2O", "space_group": "P2_1/c", "property": "band gap and magnetic moments under pressure", "method": {"name": "r²SCAN+U+rVV10 (U = 2.4 eV on Ni), from cells of slightly less and more volume with the shape and atoms relaxed, at 0 K", "program": "dft", "known_error": "In our tests of r²SCAN on nine mostly stiff crystals without moments, the gap's dE/d ln V was on average 1.0 eV from the measured one and its dE/dP 7 meV per GPa, though a soft crystal's error per GPa can be many times that, and those tests say nothing of a magnet's slopes."}, "notes": ["Its molecules, chains or layers are only weakly bound to one another, so the modulus, and any slope per GPa, is rough.", "The remaining notes are on the crystal's structure and ground state.", "In our tests on oxides of divalent Mn or Ni, the gap in r²SCAN with a U was mostly too narrow, by up to 1.8 eV.", "r²SCAN+U+rVV10 can choose the wrong magnetic order, or give one to a crystal that really has none."], "caution": "Some of these results are doubtful; see the notes after them.", "structure": {"cell": {"a": 5.606, "b": 5.816, "c": 8.325, "beta": 90.64}, "sites": [["Ni", "2a", 0, 0, 0], ["N", "4e", 0.2499, 0.1533, 0.2984], ["H", "4e", 0.2178, 0.6678, 0.1127], ["H", "4e", 0.4114, 0.7154, 0.512], ["O", "4e", 0.0468, 0.1182, 0.235], ["O", "4e", 0.2429, 0.7571, 0.51], ["O", "4e", 0.2593, 0.2284, 0.9272], ["O", "4e", 0.4323, 0.0774, 0.2406]], "relaxed_in": "r²SCAN+U+rVV10 (U = 2.4 eV on Ni)", "starting_structure": "a calculated one from the Materials Project"}, "values": {"gap_slope_with_pressure_meV_per_GPa": -32.3, "gap_slope_with_log_volume_eV": 1.07, "least_direct_gap_slope_with_log_volume_eV": 0.82, "log_moment_slope_with_log_volume": -0.01, "hydrostatic_bulk_modulus_GPa": 33.1}, "ground_state": {"method": "r²SCAN+U+rVV10", "program": "dft", "energy_above_hull_meV_per_atom": 0, "band_gap_eV": 3.57, "magnetic_order": "ferromagnetic", "kind_of_order_is_decided_in_this_method": false}, "notes_on_the_results": {"notes": ["With 2% less and more volume (steps of 0.02 in ln V), and the shape and atoms relaxed, in the same magnetic order, the pressure changes by +0.72 and −0.61 GPa, which is a bulk modulus of 33.1 GPa. Each 1% of volume changes a by 0.34%, b by 0.42% and c by 0.24%, and the angles too.", "The r²SCAN+U+rVV10 gap changes by −22 meV when squeezed and by +20 meV when stretched, so dE/d ln V is 1.07 eV and dE/dP is −32.3 meV per GPa.", "The least direct gap changes by −18 meV when squeezed and by +15 meV when stretched, so its dE/d ln V is 0.82 eV and its dE/dP is −24.7 meV per GPa.", "The integral of the spin density's size, which is 0.14 μB per atom, changes by +0.02% when squeezed and by −0.02% when stretched, so d ln m/d ln V is −0.01. The net moment doesn't change.", "A slope of under 1 eV in the volume is within the method's error, so even its sign is unsure.", "The remaining notes are on the crystal's structure and ground state.", "The magnetic order is undecided, since the lowest states are too close to rank with confidence.", "The gap depends on the order: in r²SCAN+U+rVV10 and on the same k-points, another state, with opposed spins and no net moment, has a gap that is 0.10 eV wider."]}, "run_times": {"this_property": ["r²SCAN+U+rVV10 relaxation in a fixed cell, 7 runs (30 atoms, 150 k-points, spin-polarised): from 23 s (1 step) to 84 s (6 steps) on 16 vCPUs (AMD EPYC), summing to 6.8 min.", "r²SCAN+U+rVV10 single point with band energies, 3 runs (30 atoms, 150 k-points, bands at 56 k-points, spin-polarised): 25 to 27 s each on 16 vCPUs (AMD EPYC), summing to 77 s.", "Together these used 2.1 vCPU-hours."]}}